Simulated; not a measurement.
{"fragment": "Mo((CH3)3CN)2N", "formula": "MoC8H18N3", "face": "β-Mo₂N(001)", "about": "Part of a network of reactions for the thermal atomic layer deposition of Mo2N on itself. The slab was cut from the crystal at rev-vdW-DF2's lattice (a = 4.244, c = 7.987 Å), and is 10.3 Å thick, with its lowest 67% of atoms held and Mo and N outermost. In rev-vdW-DF2 it had the lowest surface energy of 12 endings with the film's own formula, of 8 low-index faces that aren't polar, each in its smallest cell. In rev-vdW-DF2's tests of this slab with Cl, CO and an adatom, a finer k-mesh than the energies' moved an energy of adsorption by up to 0.03 eV (1.3%), a wider cell (where the site was the same) by 0.01 eV (0.4%), and more held layers by 0.01 eV (0.6%), where the percentages are of those energies' mean size. In rev-vdW-DF2 3.5% of the bulk crystal's phonon modes are imaginary, down to 125i cm⁻¹, so it may distort, though this slab didn't. By that functional's static energies this ending would take up more N wherever the film is stable, so a lone fragment here binds to a face that would probably be partly covered. Vibrations are taken on a rigid slab, so by the reduced mass the stretch of a bond to one of its N, other than H's, can be a quarter or more too low. The film is taken to be this form of the crystal, though it may grow in another, or be amorphous.", "method": "Plane-wave PAW DFT. rev-vdW-DF2 made the structures and vibrations, from starts that learned potentials proposed, and r²SCAN+rVV10, optB88-vdW and RPBE are single points on those structures. optB88-vdW is close kin to rev-vdW-DF2, so their agreement shows little, and RPBE has no dispersion, so it binds large fragments too weakly. A star marks what is adsorbed. Each fragment is alone in its cell on a clean face, where a film that grows is crowded and rough. Energies are electronic, with no zero-point energy unless they say so. The slab is Mo108N54, with its lowest 108 atoms held, in a cell of 1.62 nm² by 27.5 Å, with a dipole correction. Its k-mesh is 2×2 shifted for structures and 2×2 shifted for energies, which are extrapolated from a Gaussian smearing of 0.2 eV. Each energy had a search for lower electronic states. rev-vdW-DF2's also tested for a magnet, and the other methods have spin only where it found one. Free molecules and solids were relaxed in rev-vdW-DF2 too, in cells and meshes of their own, and each method has one cutoff for them and the slab. Atoms count as bonded within 1.22 times the sum of their covalent radii plus 0.1 Å, and hollows of different stacking aren't told apart. Wavenumbers are with the slab held still, so by the reduced mass the stretch of a bond to one of its atoms is too low, by up to about half where that atom is much the lighter.", "search": "The learned potential PET-MAD relaxed 112 starts, which were made by docking it at random sites. It then tried 96 changes to the lowest. Another learned potential relaxed 144 more starts. DFT relaxed 4 of the proposed structures.", "known_errors": ["Against 9 binding energies of H, O and small molecules on Ru, Rh and Ir, derived from measurements, the mean absolute error was 0.33 eV (29% of the mean size) in rev-vdW-DF2, 0.49 (43%) in r²SCAN+rVV10, 0.33 (29%) in optB88-vdW and 0.29 (25%) in RPBE. In rev-vdW-DF2, all of them were too strong. RPBE's error is mostly that of NH₃ and two alkanes, which it binds too weakly or not at all. In rev-vdW-DF2, 7 differences between them of over 0.2 eV (0.61 on average) were 25% off, and 100% had the right sign. So rev-vdW-DF2 missed our pass mark (0.2 eV and 25%, with differences under 50% off and 85% right in sign). Trends between faces are barely tested. No measured case had a halogen, a precursor or a large ligand, or was on Mo or a compound.", "In all 26 whole reactions that were checked against tabulated enthalpies (of metal halides, carbonyls and RuO₄), all four methods put the way from the gaseous precursor to the film too far uphill, by a mean 1.6 to 1.9 eV a molecule (47% to 57% of the mean size). Their spread doesn't show this error, and how it's shared among the steps is unknown.", "A random 75 early fragments were searched again, about three times as hard and from another seed. In rev-vdW-DF2 that found a state over 0.1 eV lower (3% of a mean formation energy) in 6 of them, by at most 0.8 eV. The larger ones among them had had about 50 to 65 starts on PET-MAD, where later ones have 112."], "formation_energy_eV": {"reaction": "Mo(solid) + 8 CH4(g) + 3 NH3(g) → Mo((CH3)3CN)2N* + 11.5 H2(g)", "rev-vdW-DF2": 3.47, "r²SCAN+rVV10": 3.96, "optB88-vdW": 3.09, "RPBE": 7.57, "range": "4.48 eV, 99% of their mean size (0.87 eV without RPBE)", "signs": "agree"}, "in_rev-vdW-DF2": {"bonded": "Mo to 4 Mo and 1 N; N to 1 Mo (×2); N to 2 Mo", "bonds_to_the_slab_Å": {"Mo1–N(s)": [2.0], "Mo1–Mo(s)": [2.6, 2.66, 2.98, 2.98], "N15–Mo(s)": [1.99], "N29–Mo(s)": [1.99], "N30–Mo(s)": [2.09, 2.11]}, "own_bonds_Å": {"C2–C6": 1.54, "C6–C7": 1.54, "C6–C11": 1.53, "Mo1–N15": 1.96, "C6–N15": 1.46, "C16–C20": 1.54, "C20–C21": 1.54, "C20–C25": 1.54, "Mo1–N29": 1.97, "C20–N29": 1.46, "Mo1–N30": 1.96}, "bader_charge_e": -1.32, "bader_charges_e": {"Mo1": 1.56, "C2": 0.01, "C6": 0.38, "C7": 0.02, "C11": -0.03, "N15": -1.15, "C16": -0.01, "C20": 0.38, "C21": 0.01, "C25": 0.02, "N29": -1.17, "N30": -1.22}, "work_function_eV": {"clean": 4.16, "with_it": 3.48}, "d_band_centre_of_the_bonded_atoms_when_clean_eV": -0.31, "largest_move_of_a_slab_atom_Å": 0.44, "wavenumbers_cm-1": "48 60 75 80 84 103 144 150 169 196 214 220 227 234 249 260 270 274 281 298 347 351 356 370 381 387 395 486 499 514 516 606 610 632 773 776 875 877 894 896 925 926 975 982 997 1009 1009 1012 1156 1164 1188 1191 1192 1193 1293 1295 1334 1336 1356 1360 1394 1395 1423 1424 1426 1430 1437 1442 1443 1447 1464 1492 2720 2744 2923 2925 2926 2928 2934 2942 2985 2987 2989 2990 2994 2997 3005 3006 3008 3008", "poses_and_their_eV_above_it_on_the_structures_mesh": [["Mo to 4 Mo and 1 N; N to 1 Mo (×2); N to 2 Mo", 0.0], ["Mo to 4 Mo; N to 1 Mo (×2); N to 2 Mo", 0.07]], "structure_Å": "Mo1 0.00 0.00 1.56; C2 -1.41 1.70 4.06; H3 -0.56 1.07 4.37; H4 -2.23 1.05 3.71; H5 -1.76 2.25 4.95; C6 -0.98 2.67 2.94; C7 0.17 3.57 3.43; H8 1.03 2.95 3.73; H9 -0.15 4.17 4.30; H10 0.49 4.25 2.63; C11 -2.18 3.53 2.54; H12 -1.86 4.38 1.88; H13 -2.96 2.91 2.07; H14 -2.63 4.04 3.40; N15 -0.49 1.88 1.81; C16 3.53 -2.19 2.59; H17 2.91 -3.00 2.17; H18 4.31 -1.86 1.86; H19 4.10 -2.61 3.44; C20 2.66 -1.00 3.02; C21 1.71 -1.45 4.14; H22 1.09 -0.61 4.47; H23 1.05 -2.26 3.78; H24 2.27 -1.82 5.01; C25 3.55 0.15 3.51; H26 4.22 0.48 2.70; H27 4.17 -0.16 4.36; H28 2.93 1.01 3.81; N29 1.87 -0.52 1.89; N30 -1.36 -1.39 1.33; Mo(s) -0.36 -2.30 -0.30; Mo(s) -0.23 2.02 -0.15; N(s) -0.17 -0.11 -0.43; Mo(s) -2.42 -0.36 -0.15; Mo(s) 2.01 -0.23 -0.07"}, "doubts": ["Some of these results are doubtful; see the notes after them."], "notes_on_the_results": {"doubts": ["It had the program's warning on its electronic state: density in vacuum."]}, "run_times": ["a search for a fragment's poses with the learned potential PET-MAD (192 atoms): 1,451 s on 16 vCPUs (AMD EPYC).", "relaxations with a learned potential, and not DFT (192 atoms): 42 s on one shared H100.", "rev-vdW-DF2 relaxation of a slab, 5 runs (162 to 192 atoms): 446 to 3,483 s each on 16 vCPUs (Intel Xeon).", "rev-vdW-DF2 single point on a slab, with a search for lower electronic states, 3 runs (162 to 192 atoms): 73 to 930 s each on 16 vCPUs (AMD EPYC, Intel Xeon).", "r²SCAN+rVV10 single point on a slab, with a search for lower electronic states, 2 runs (162 to 192 atoms): 229 to 324 s each on 16 vCPUs (AMD EPYC).", "optB88-vdW single point on a slab, with a search for lower electronic states, 2 runs (162 to 192 atoms): 88 to 180 s each on 16 vCPUs (Intel Xeon).", "RPBE single point on a slab, with a search for lower electronic states, 2 runs (162 to 192 atoms): 68 to 74 s each on 16 vCPUs (AMD EPYC).", "a run of the DFT code that needed more memory (192 atoms): 1,882 s on 16 vCPUs (Intel Xeon).", "rev-vdW-DF2 single point on a slab, with a search for lower electronic states (192 atoms): 356 s on 32 vCPUs (AMD EPYC).", "rev-vdW-DF2 force constants of an adsorbate by finite differences in the DFT code, 5 runs (192 atoms): 2,048 to 2,710 s each on 16 vCPUs (AMD EPYC, Intel Xeon)."]}